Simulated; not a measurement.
{"formula": "Ba4MnRuO8", "space_group": "Cmmm", "property": "infrared spectrum", "method": {"name": "r²SCAN+U (U = 1.7 eV on Mn), from the harmonic vibrations at Γ and the Born charges, with those charges from Berry phases, and with the electronic permittivity in HSE06", "program": "dft", "known_error": "In our tests of r²SCAN on 200 measured infrared and Raman lines of 41 crystals, half of the frequencies were within 1.6% and nine in ten within 7%, soft ones worst, but no intensity was compared with a measurement; none of those tests was on a magnet."}, "notes": ["In our tests HSE06's electronic permittivity was 5% below the measured one in MnO, and 7 to 25% below PBEsol+U's in four oxides.", "By symmetry, the optical modes are 6Ag + 5B1g + 2B2g + 5B3g, seen in Raman spectra alone; 7B1u + 6B2u + 7B3u, seen in infrared spectra alone; and Au, seen in neither.", "Only a few kinds of bond are examined in naming a mode's motion, so it may also stretch others.", "The lines are at their harmonic, transverse frequencies. Stability away from Γ wasn't calculated. Intensities are areas, averaged over directions and for a mole of the formula as it's written. A relative one has the largest as 100, and is null where symmetry forbids the line. Brackets give the direction of the field that is absorbed. Only the main shares of the kinetic energy are given.", "The remaining notes are on the crystal's structure and ground state.", "r²SCAN+U can choose the wrong magnetic order, or give one to a crystal that really has none."], "caution": "Some of these results are doubtful; see the notes after them.", "values": {"infrared_active_lines": 20, "strongest_line_cm-1": 439, "its_intensity_km_per_mol": 2452, "total_intensity_km_per_mol": 14595, "highest_polar_longitudinal_frequency_cm-1": 641, "lines": [{"frequency_cm-1": 95, "symmetry": "B3g", "relative_intensity": null, "raman_active": true, "kinetic_energy": "Ba 99%"}, {"frequency_cm-1": 95, "symmetry": "B3u (∥ a)", "relative_intensity": 0, "raman_active": false, "kinetic_energy": "Ba 92%"}, {"frequency_cm-1": 95, "symmetry": "B1g", "relative_intensity": null, "raman_active": true, "kinetic_energy": "Ba 100%"}, {"frequency_cm-1": 106, "symmetry": "B3g", "relative_intensity": null, "raman_active": true, "kinetic_energy": "Ba 98%"}, {"frequency_cm-1": 108, "symmetry": "B2u (∥ b)", "relative_intensity": 0, "raman_active": false, "kinetic_energy": "Ba 99%"}, {"frequency_cm-1": 116, "symmetry": "B1g", "relative_intensity": null, "raman_active": true, "kinetic_energy": "Ba 88%"}, {"frequency_cm-1": 118, "symmetry": "B1u (∥ c)", "relative_intensity": 0, "raman_active": false, "kinetic_energy": "Ba 93%"}, {"frequency_cm-1": 130, "symmetry": "Ag", "relative_intensity": null, "raman_active": true, "kinetic_energy": "Ba 100%"}, {"frequency_cm-1": 145, "symmetry": "B3u (∥ a)", "relative_intensity": 16, "raman_active": false, "kinetic_energy": "Ba 34%, O 27%, Ru 20%"}, {"frequency_cm-1": 145, "symmetry": "B1u (∥ c)", "relative_intensity": 17, "raman_active": false, "kinetic_energy": "Ba 35%, O 26%, Ru 21%"}, {"frequency_cm-1": 156, "symmetry": "Ag", "relative_intensity": null, "raman_active": true, "kinetic_energy": "Ba 100%"}, {"frequency_cm-1": 160, "symmetry": "B3g", "relative_intensity": null, "raman_active": true, "kinetic_energy": "O 97%"}, {"frequency_cm-1": 171, "symmetry": "B2u (∥ b)", "relative_intensity": 25, "raman_active": false, "kinetic_energy": "Ba 34%, Ru 29%, O 27%"}, {"frequency_cm-1": 186, "symmetry": "B2g", "relative_intensity": null, "raman_active": true, "kinetic_energy": "O 100%"}, {"frequency_cm-1": 188, "symmetry": "B1g", "relative_intensity": null, "raman_active": true, "kinetic_energy": "O 88%"}, {"frequency_cm-1": 197, "symmetry": "B3u (∥ a)", "relative_intensity": 23, "raman_active": false, "kinetic_energy": "O 45%, Mn 38%"}, {"frequency_cm-1": 201, "symmetry": "B1u (∥ c)", "relative_intensity": 25, "raman_active": false, "kinetic_energy": "Mn 44%, O 43%"}, {"frequency_cm-1": 239, "symmetry": "B2u (∥ b)", "relative_intensity": 3, "raman_active": false, "kinetic_energy": "Mn 43%, Ru 29%, O 27%"}, {"frequency_cm-1": 254, "symmetry": "B3g", "relative_intensity": null, "raman_active": true, "kinetic_energy": "O 100%"}, {"frequency_cm-1": 254, "symmetry": "B1g", "relative_intensity": null, "raman_active": true, "kinetic_energy": "O 100%"}, {"frequency_cm-1": 265, "symmetry": "B3u (∥ a)", "relative_intensity": 18, "raman_active": false, "kinetic_energy": "O 99%"}, {"frequency_cm-1": 270, "symmetry": "B1u (∥ c)", "relative_intensity": 0, "raman_active": false, "kinetic_energy": "O 95%"}, {"frequency_cm-1": 274, "symmetry": "B3u (∥ a)", "relative_intensity": 82, "raman_active": false, "kinetic_energy": "O 67%, Mn 22%"}, {"frequency_cm-1": 277, "symmetry": "B1u (∥ c)", "relative_intensity": 97, "raman_active": false, "kinetic_energy": "O 71%, Mn 15%"}, {"frequency_cm-1": 290, "symmetry": "Au", "relative_intensity": null, "raman_active": false, "kinetic_energy": "O 100%"}, {"frequency_cm-1": 353, "symmetry": "B3u (∥ a)", "relative_intensity": 10, "raman_active": false, "kinetic_energy": "O 57%, Ru 32%"}, {"frequency_cm-1": 357, "symmetry": "B1u (∥ c)", "relative_intensity": 9, "raman_active": false, "kinetic_energy": "O 60%, Ru 29%"}, {"frequency_cm-1": 363, "symmetry": "B3g", "relative_intensity": null, "raman_active": true, "kinetic_energy": "O 100%"}, {"frequency_cm-1": 363, "symmetry": "B1g", "relative_intensity": null, "raman_active": true, "kinetic_energy": "O 100%"}, {"frequency_cm-1": 386, "symmetry": "B2u (∥ b)", "relative_intensity": 44, "raman_active": false, "kinetic_energy": "O 70%, Ru 20%"}, {"frequency_cm-1": 402, "symmetry": "Ag", "relative_intensity": null, "raman_active": true, "kinetic_energy": "O 100%"}, {"frequency_cm-1": 439, "symmetry": "B2u (∥ b)", "relative_intensity": 100, "raman_active": false, "kinetic_energy": "O 78%, Mn 20%", "motion": "stretches Mn–O"}, {"frequency_cm-1": 449, "symmetry": "B2g", "relative_intensity": null, "raman_active": true, "kinetic_energy": "O 100%", "motion": "stretches Ru–O and Mn–O"}, {"frequency_cm-1": 455, "symmetry": "B2u (∥ b)", "relative_intensity": 8, "raman_active": false, "kinetic_energy": "O 82%", "motion": "stretches Ru–O"}, {"frequency_cm-1": 460, "symmetry": "Ag", "relative_intensity": null, "raman_active": true, "kinetic_energy": "O 100%", "motion": "stretches Mn–O"}, {"frequency_cm-1": 521, "symmetry": "Ag", "relative_intensity": null, "raman_active": true, "kinetic_energy": "O 100%", "motion": "stretches Ru–O"}, {"frequency_cm-1": 521, "symmetry": "B1u (∥ c)", "relative_intensity": 59, "raman_active": false, "kinetic_energy": "O 88%", "motion": "stretches Ru–O"}, {"frequency_cm-1": 522, "symmetry": "B3u (∥ a)", "relative_intensity": 58, "raman_active": false, "kinetic_energy": "O 88%", "motion": "stretches Ru–O"}, {"frequency_cm-1": 684, "symmetry": "Ag", "relative_intensity": null, "raman_active": true, "kinetic_energy": "O 100%", "motion": "stretches Ru–O and Mn–O"}]}, "structure": {"cell": {"a": 5.75, "b": 13.087, "c": 5.748}, "sites": [["Ba", "4i", 0, 0.3557, 0], ["Ba", "4j", 0, 0.1425, 0.5], ["Mn", "2a", 0, 0, 0], ["Ru", "2c", 0.5, 0, 0.5], ["O", "4i", 0, 0.1476, 0], ["O", "4j", 0, 0.3477, 0.5], ["O", "8o", 0.2593, 0, 0.2587]], "relaxed_in": "r²SCAN+U (U = 1.7 eV on Mn)", "starting_structure": "a guess, made by putting other elements into another crystal's structure, and relaxing or resizing it with learned potentials"}, "ground_state": {"method": "r²SCAN+U", "program": "dft", "energy_above_hull_meV_per_atom": 0, "magnetic_order": "antiferromagnetic", "kind_of_order_is_decided_in_this_method": false}, "notes_on_the_results": {"notes": ["The second strongest line, at 277 cm⁻¹, is 97% as strong as the strongest, so a small error could make them change places.", "The Born charges, as means over directions and each element's atoms, are 2.76 for Ba, 4.01 for Mn, 5.95 for Ru and −2.62 for O. A line's dipole needn't follow from the mean Born charges, since their principal values run from −4.64 to −1.33 for O.", "The remaining notes are on the crystal's structure and ground state.", "The magnetic order is undecided, since the lowest states are too close to rank with confidence.", "The crystal has moments on Ru, which has no U, and in our tests on such compounds the gap in r²SCAN+U was typically a third of HSE06's.", "The ground state leaves out spin–orbit coupling, which is strong on Ru, and can change or remove the moments, and with them the order and any gap."]}, "run_times": {"this_property": ["r²SCAN+U finite-difference Γ-point phonons with their ground state (28 atoms, 60 k-points, spin-polarised): 6.3 min on 16 vCPUs (AMD EPYC).", "r²SCAN+U single point with Berry-phase polarisation, 21 runs (28 atoms, 147 k-points, spin-polarised): 20 s to 1.9 min each on 16 vCPUs (AMD EPYC), summing to 22 min.", "HSE06 single point (28 atoms, 18 k-points, spin-polarised): 6.5 min on 16 vCPUs (AMD EPYC).", "HSE06 DFPT permittivity and Born charges with their ground state (28 atoms, 18 k-points, further k-points of its own for the field's response, spin-polarised): 6.8 min on 32 vCPUs (AMD EPYC).", "Together these used 13 vCPU-hours."]}}